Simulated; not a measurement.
{"formula": "Y2(CN2)3", "space_group": "C2/m", "property": "elastic stiffness", "method": {"name": "r²SCAN, from the stresses under strains of about 1% with the atoms relaxed, at 0 K", "program": "dft", "known_error": "In our tests of r²SCAN on semiconductors and insulators without moments, the bulk modulus was typically 6% from the measured one (167 crystals), and the shear modulus 4%, mostly too high (57)."}, "notes": ["The constants are the independent ones, in Voigt's notation, with x along a and y in the plane of a and b.", "The first three moduli are a polycrystal's, as Hill's means of Reuss's and Voigt's bounds, and they give the sound speeds and the Debye temperature. The hydrostatic bulk modulus is a single crystal's, in the limit of zero pressure. The minimum conductivity is Cahill's estimate of what vibrations alone would carry in the same solid fully disordered, at high temperature, and isn't the crystal's.", "An elastically stable crystal can still have unstable vibrations.", "The remaining notes are on the crystal's structure and ground state.", "The gap in r²SCAN is typically 20 to 30% too narrow, by our tests."], "structure": {"cell": {"a": 14.299, "b": 3.779, "c": 5.219, "beta": 95.94}, "sites": [["Y", "4i", 0.1342, 0, 0.5704], ["C", "2a", 0, 0, 0], ["C", "4i", 0.3284, 0, 0.9057], ["N", "4i", 0.0119, 0, 0.2354], ["N", "4i", 0.31, 0, 0.6682], ["N", "4i", 0.3434, 0, 0.1376]], "relaxed_in": "r²SCAN", "starting_structure": "a calculated one from the Materials Cloud three-dimensional crystals database, as copied in the data set Massive Atomic Diversity"}, "values": {"bulk_modulus_GPa": 109, "shear_modulus_GPa": 46.3, "young_modulus_GPa": 122, "poisson_ratio": 0.31, "elastically_stable": true, "elastic_constants_GPa": {"C11": 152, "C12": 60.2, "C13": 75.3, "C22": 135, "C23": 69.6, "C33": 398, "C44": 25.5, "C55": 33.8, "C66": 46.3, "C15": 14.7, "C25": 5.6, "C35": 8.2, "C46": -0.1}, "density_g_per_cm3": 3.53, "hydrostatic_bulk_modulus_GPa": 96.3, "bulk_modulus_bounds_GPa": [96.3, 122], "shear_modulus_bounds_GPa": [39.5, 53.1], "universal_anisotropy_index": 2.0, "bulk_over_shear_modulus": 2.35, "young_moduli_along_x_y_z_GPa": [116, 107, 346], "linear_compressibilities_along_x_y_z_per_TPa": [4.43, 5.11, 0.84], "longitudinal_sound_speed_km_per_s": 6.96, "transverse_sound_speed_km_per_s": 3.62, "mean_sound_speed_km_per_s": 4.05, "debye_temperature_K": 517, "minimum_lattice_thermal_conductivity_W_per_m_K": 1.4}, "ground_state": {"method": "r²SCAN", "program": "dft", "energy_above_hull_meV_per_atom": 0, "magnetic_order": "none"}, "run_times": {"this_property": ["r²SCAN relaxation in a fixed cell for the elastic constants, 9 runs (11 atoms, 144 k-points): from 8 s (5 steps) to 40 s (6 steps) on 16 vCPUs, summing to 2.9 min."]}}